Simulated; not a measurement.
{"formula": "Eu3HgO", "space_group": "Pm-3m", "property": "magnetic ground state among collinear orders", "method": {"name": "r²SCAN+rVV10", "program": "dft", "known_error": "On compounds whose moments are Eu's in our tests, it told rightly whether a magnet has a net moment or is an antiferromagnet in 40 of 65, gave a net moment to 25 of the 51 antiferromagnets, and gave moments to all 6 that have no magnetic order. Its competing phases and elements may have used any of our builds. Put on one zero, their energies agreed within 0.13 meV per atom in nine of ten, but about one magnetic run in fifty ended in another state."}, "notes": ["The moments are spins alone, and a site's is that within a sphere whose radius is about 0.4 of its atom's shortest bond.", "The values with spin–orbit coupling rest on a further run, with no atom moved and the spins started along c. All the others leave it out.", "The polarisation is averaged over about 0.1 eV.", "Eu's filled 4f levels lie too high, and can add states of one spin at the Fermi level, so the polarisation may be far too large.", "r²SCAN puts Eu's filled 4f levels too high, which narrows the gap of a compound of divalent Eu or closes it, and its volume can be 5% too small. It also binds trivalent Eu too weakly, by about 0.6 eV for each Eu atom beyond its usual error, in our test against measurement."], "caution": "Some of these results are doubtful; see the notes after them.", "structure": {"cell": {"a": 4.966}, "sites": [["Eu", "3c", 0, 0.5, 0.5], ["Hg", "1a", 0, 0, 0], ["O", "1b", 0.5, 0.5, 0.5]], "relaxed_in": "r²SCAN+rVV10", "starting_structure": "a calculated one from the Alexandria database"}, "values": {"magnetic_order": "ferromagnetic", "kind_of_order_is_decided_in_this_method": true, "net_moment_μB_per_formula_unit": 22.45, "magnetisation_T": 2.14, "site_moments_μB": {"Eu": 6.72, "Hg": 0.23, "O": -0.09}, "spin_polarisation_at_fermi_level_percent": 57, "with_spin_orbit": {"sizes_of_spin_moments_μB": {"Eu": 6.66, "Hg": 0.18}, "net_spin_moment_μB_per_formula_unit": 22.08}, "without_it_on_the_same_k_points": {"sizes_of_spin_moments_μB": {"Eu": 6.71, "Hg": 0.22}, "net_spin_moment_μB_per_formula_unit": 22.38}, "list_of_orders": [{"order": "parallel spins", "energy_meV_per_magnetic_atom": 0}, {"order": "spins opposed in 1/4 of the Eu–Eu pairs at 3.51 Å and half of the bridged Eu–Eu pairs at 4.97 Å", "energy_meV_per_magnetic_atom": 28}, {"order": "spins opposed in half of the Eu–Eu pairs at 3.51 Å and all of the bridged Eu–Eu pairs at 4.97 Å", "energy_meV_per_magnetic_atom": 32}]}, "ground_state": {"method": "r²SCAN+rVV10", "program": "dft", "energy_above_hull_meV_per_atom": 11}, "notes_on_the_results": {"notes": ["By their coarse meshes of k-points, the list's energies can be several meV off.", "The pairs that O bridges at over 140° are Eu–O–Eu at 4.97 Å (180°).", "This is the lowest state found from six collinear starts. The list's distances and energies, per Eu, are from rougher runs with fewer k-points, on the structure relaxed from parallel spins. With the two compared states relaxed and with the full k-points, the best other state of short period (spins opposed in half of the Eu–Eu pairs at 3.51 Å and all of bridged Eu–Eu at 4.97 Å) lies 28 meV per Eu higher. An order that turns over less often, as with two layers up and two down, or unevenly, as with one spin in four, lies closer to parallel spins, at +21 meV per Eu with the full k-points, but isn't counted as the best other state. The list leaves out further states, from +43 up.", "r²SCAN+rVV10 can choose the wrong magnetic order in a metal."]}}